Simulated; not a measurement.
{"formula": "ZrRuIr2", "space_group": "P4/mmm", "property": "band gap", "method": {"name": "HSE06, without phonons or spin–orbit coupling", "program": "dft", "known_error": "In our tests HSE06 closed several narrow gaps, of up to 0.3 eV, and an optical one of 0.75 eV. A zero can also be false where the real crystal has a lower symmetry."}, "values": {"band_gap_eV": 0.0, "band_gap_with_spin_orbit_eV": null}, "structure": {"cell": {"a": 3.953, "c": 3.942}, "sites": [["Zr", "1a", 0, 0, 0], ["Ru", "1c", 0.5, 0.5, 0], ["Ir", "2e", 0, 0.5, 0.5]], "relaxed_in": "r²SCAN", "starting_structure": "a calculated one from the Alexandria database"}, "ground_state": {"method": "r²SCAN", "program": "dft", "energy_above_hull_meV_per_atom": 50, "band_gap_eV": 0.0, "band_gap_with_spin_orbit_eV": 0.0, "magnetic_order": "none"}, "notes_on_the_results": {"notes": ["HSE06 with spin–orbit coupling wasn't run, since so plain a metal would have no gap with it either."]}, "run_times": {"this_property": ["HSE06 single point with band energies (4 atoms, 250 k-points, bands at 5 k-points): 11 s on 16 vCPUs (AMD EPYC)."]}}